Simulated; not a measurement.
{"series": "Exchange of Me in SiMe(OMe)3 with a co-reactant, in the gas", "what_changes": "the co-reactant", "about": "These values are gathered from the members' own records, and the series may have further members that aren't given here. A pair of members is compared in the methods that have both. The methods disagree on it if two put it in opposite orders, each by more than any stated margin, and it's otherwise too close to tell if one is within that margin. Signs are counted likewise. A percentage is null where the mean size is within the margin. Agreement between methods doesn't show that they're right.", "quantities": [{"quantity": "the reaction's enthalpy at 298 K, in kJ/mol", "methods_and_checks": ["Single points, in Gaussian bases, on PBE0-D3(BJ) structures, with shared vibrational and spin–orbit terms. CCSD(T) is in a triple-zeta basis, with MP2's correction to quadruple zeta. A member may never have been made. The check that follows covers only the members that are marked as within it. On 30 measured exchange enthalpies (nearly all the mean, per ligand, of replacing all of a centre's halides, methyls or hydrides with HF or water), ωB97M-V is off by a mean of 5 kJ/mol (11%), and passes the marks that were set beforehand."], "members": [{"member": "HF, which leaves F on the centre and gives H–Me", "note": "It's within the check.", "ωB97M-V": -149.5, "PBE0-D3(BJ)": -141.5, "r²SCAN-D4": -155.5, "ωB97M(2)": -149.8, "CCSD(T)": -152.7}, {"member": "NH3, which leaves NH2 on the centre and gives H–Me", "note": "It's within the check.", "ωB97M-V": -64.8, "PBE0-D3(BJ)": -61.2, "r²SCAN-D4": -66.1, "ωB97M(2)": -65.3, "CCSD(T)": -66.6}, {"member": "H2O, which leaves OH on the centre and gives H–Me", "note": "It's within the check.", "ωB97M-V": -110.3, "PBE0-D3(BJ)": -104.1, "r²SCAN-D4": -114.2, "ωB97M(2)": -111.1, "CCSD(T)": -113.5}], "agreement": {"margin": 4.0, "all methods": {"on_each_member's_sign": {"agree": 3, "disagree": 0}, "on_each_pair's_order": {"agree": 3, "disagree": 0}}, "PBE0-D3(BJ) against ωB97M-V": {"on_each_member's_sign": {"agree": 3, "disagree": 0}, "on_each_pair's_order": {"agree": 3, "disagree": 0}, "mean_difference": 5.93, "mean_absolute_difference_as_percent_of_the_mean_size": 5.5, "mean_absolute_difference_in_changes_between_members_as_percent_of_their_mean_size": 5.2}, "r²SCAN-D4 against ωB97M-V": {"on_each_member's_sign": {"agree": 3, "disagree": 0}, "on_each_pair's_order": {"agree": 3, "disagree": 0}, "mean_difference": -3.73, "mean_absolute_difference_as_percent_of_the_mean_size": 3.5, "mean_absolute_difference_in_changes_between_members_as_percent_of_their_mean_size": 5.5}, "ωB97M(2) against ωB97M-V": {"on_each_member's_sign": {"agree": 3, "disagree": 0}, "on_each_pair's_order": {"agree": 3, "disagree": 0}, "mean_difference": -0.533, "mean_absolute_difference_as_percent_of_the_mean_size": 0.5, "mean_absolute_difference_in_changes_between_members_as_percent_of_their_mean_size": 0.6}, "CCSD(T) against ωB97M-V": {"on_each_member's_sign": {"agree": 3, "disagree": 0}, "on_each_pair's_order": {"agree": 3, "disagree": 0}, "mean_difference": -2.73, "mean_absolute_difference_as_percent_of_the_mean_size": 2.5, "mean_absolute_difference_in_changes_between_members_as_percent_of_their_mean_size": 1.7}}}, {"quantity": "the saddle point's enthalpy over the separate reactants at 298 K, in kJ/mol", "methods_and_checks": ["Single points, in Gaussian bases, on PBE0-D3(BJ) structures, with shared vibrational and spin–orbit terms. CCSD(T) is in a triple-zeta basis, with MP2's correction to quadruple zeta. A member may never have been made. The check that follows covers only the members that are marked as within it. A check on 9 measured activation energies (of β-hydride elimination from alkyls of B, Al and Ga, and of the decay of SiH4, Si2H6 and GeH4) missed its marks, as only 5 gave a saddle in PBE0. With ωB97M-V added for such saddles, 9 of the same cases give one, and ωB97M-V is off by a mean of 10 kJ/mol (6.3%), and most on Si2H6, whose saddle lies under its products. Its changes between like molecules are 83% off, and too few are clear for a verdict. Any complex of the two reactants isn't calculated here. Where a Lewis acid meets a base such as NH3 or H2O, the barrier from their complex can be higher by 100 kJ/mol or more."], "members": [{"member": "HF, which leaves F on the centre and gives H–Me", "ωB97M-V": 131.4, "PBE0-D3(BJ)": 128.3, "r²SCAN-D4": 114.4, "ωB97M(2)": 139.5, "CCSD(T)": 144.0}, {"member": "NH3, which leaves NH2 on the centre and gives H–Me", "ωB97M-V": 204.7, "PBE0-D3(BJ)": 194.7, "r²SCAN-D4": 191.1, "ωB97M(2)": 211.7, "CCSD(T)": 210.9}, {"member": "H2O, which leaves OH on the centre and gives H–Me", "ωB97M-V": 164.3, "PBE0-D3(BJ)": 156.7, "r²SCAN-D4": 146.7, "ωB97M(2)": 171.0, "CCSD(T)": 172.3}], "agreement": {"margin": 4.0, "all methods": {"on_each_member's_sign": {"agree": 3, "disagree": 0}, "on_each_pair's_order": {"agree": 3, "disagree": 0}}, "PBE0-D3(BJ) against ωB97M-V": {"on_each_member's_sign": {"agree": 3, "disagree": 0}, "on_each_pair's_order": {"agree": 3, "disagree": 0}, "mean_difference": -6.9, "mean_absolute_difference_as_percent_of_the_mean_size": 4.1, "mean_absolute_difference_in_changes_between_members_as_percent_of_their_mean_size": 9.4}, "r²SCAN-D4 against ωB97M-V": {"on_each_member's_sign": {"agree": 3, "disagree": 0}, "on_each_pair's_order": {"agree": 3, "disagree": 0}, "mean_difference": -16.1, "mean_absolute_difference_as_percent_of_the_mean_size": 9.6, "mean_absolute_difference_in_changes_between_members_as_percent_of_their_mean_size": 5.5}, "ωB97M(2) against ωB97M-V": {"on_each_member's_sign": {"agree": 3, "disagree": 0}, "on_each_pair's_order": {"agree": 3, "disagree": 0}, "mean_difference": 7.27, "mean_absolute_difference_as_percent_of_the_mean_size": 4.4, "mean_absolute_difference_in_changes_between_members_as_percent_of_their_mean_size": 1.9}, "CCSD(T) against ωB97M-V": {"on_each_member's_sign": {"agree": 3, "disagree": 0}, "on_each_pair's_order": {"agree": 3, "disagree": 0}, "mean_difference": 8.93, "mean_absolute_difference_as_percent_of_the_mean_size": 5.4, "mean_absolute_difference_in_changes_between_members_as_percent_of_their_mean_size": 8.7}}}]}